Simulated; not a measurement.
{"formula": "Bi2FeSbO8", "space_group": "Cmmm", "property": "orbital make-up of the electronic states", "method": {"name": "r²SCAN+U (U = 2.5 eV on Fe), with Löwdin's projections of the states", "program": "our DFT code", "known_error": "In our tests on eleven compounds of Cr to Ni, VASP's U, which acts on other orbitals than our DFT code's, gave the d states 1 to 9 points more of the valence edge, in one made the lowest empty state another band's, and moved the d states' centre up by up to 0.4 eV and the anion's p down by up to 0.6 in the five where those were compared, while another choice of orbitals often changes a share by 10 to 60% of itself."}, "notes": ["Our DFT code projects the states on free atoms' orbitals, made orthogonal by Löwdin's method, and our own script averages over energy, so counts and shares are approximate.", "A shell's centre is the mean energy of the middle 80% of its filled states, over all its element's atoms, and its marks are the means around their 10% and 90% points. Its count includes its share of the bonds, so a formally empty shell has one too.", "What a shell has below the lowest energy that is counted, as in the 2s bands of N, O and F, is left out, so its count can be short.", "Energies are from the Fermi level, and states are counted down to −12 eV, or −17 for Bi 6s and Sb 5s. A shell may have gaps between its marks, so its centre is a mean and needn't be a level. Weight in a distant band can pull a mark far out, and the centre too.", "The U lowers the filled states of the shell that it acts on and raises the empty ones, so these figures depend on its size.", "Densities of states are of both spins, and are converged to about 5%, except beside narrow peaks and in dips. Those at the Fermi level are averaged over about 0.1 eV, so beside a steep edge they take in its tail.", "The rest of the states lies in shells that aren't named, such as most elements' outer s, or in no orbital, as between the atoms. Most metals' empty p shells aren't projected on, so their neighbours' counts and shares take in part of that weight.", "These states are calculated without spin–orbit coupling, which would split Bi 6p and Sb 5p.", "The remaining notes are on the crystal's structure and ground state.", "r²SCAN+U can choose the wrong magnetic order, or give one to a crystal that really has none."], "caution": "The crystal's structure or ground state is in some doubt; see the notes after the results.", "structure": {"cell": {"a": 6.853, "b": 6.957, "c": 6.632}, "sites": [["Bi", "4k", 0, 0, 0.2449], ["Fe", "2b", 0.5, 0, 0], ["Sb", "2c", 0.5, 0, 0.5], ["O", "4g", 0.2152, 0, 0], ["O", "4h", 0.21, 0, 0.5], ["O", "8n", 0, 0.32, 0.261]], "relaxed_in": "r²SCAN+U (U = 2.5 eV on Fe)", "starting_structure": "a calculated one from the Alexandria database"}, "values": {"filled_shells": {"Bi 6s": {"electrons_per_atom": 1.4, "centre_eV": -9.14, "lower_mark_eV": -11.2, "upper_mark_eV": -0.7}, "Bi 6p": {"electrons_per_atom": 1.1, "centre_eV": -5.37, "lower_mark_eV": -7.4, "upper_mark_eV": -3.4}, "Fe 3d": {"electrons_per_atom": 5.6, "centre_eV": -6.98, "lower_mark_eV": -7.9, "upper_mark_eV": -3.1}, "Sb 5s": {"electrons_per_atom": 0.7, "centre_eV": -9.28, "lower_mark_eV": -11.2, "upper_mark_eV": -6.5}, "Sb 5p": {"electrons_per_atom": 1.1, "centre_eV": -5.83, "lower_mark_eV": -7.7, "upper_mark_eV": -3.7}, "O 2p": {"electrons_per_atom": 5.0, "centre_eV": -3.79, "lower_mark_eV": -7.2, "upper_mark_eV": -2.0}}, "states_at_the_fermi_level_per_eV_per_atom": 0.22, "mean_states_per_eV_per_atom_in_ranges_from_the_fermi_level": {"−1.5 to 0 eV": 0.12, "−0.3 to 0 eV": 0.2, "0 to 0.3 eV": 0.26, "0 to 1.5 eV": 0.22}, "shares_at_the_fermi_level_percent": {"O 2p": 62, "Bi 6s": 26, "Fe 3d": 5, "Sb 5p": 1, "Bi 6p": 1, "the rest": 5}, "states_at_the_fermi_level_per_eV_per_atom_of_its_element": {"Bi 6s": 0.33, "Bi 6p": 0.009, "Fe 3d": 0.13, "Sb 5s": 0.012, "Sb 5p": 0.033, "O 2p": 0.2}}, "ground_state": {"method": "r²SCAN+U", "program": "our DFT code", "energy_above_hull_meV_per_atom": 124, "magnetic_order": "ferromagnetic", "kind_of_order_is_decided_in_this_method": false}, "notes_on_the_results": {"notes": ["Within 1.5 eV of the Fermi level the density of states, per eV and atom and averaged over about 0.1 eV, is highest (0.66) at the upper end of that range. Within 1.5 eV of the Fermi level it is lowest (0.031) at −1.25 eV.", "The remaining notes are on the crystal's structure and ground state.", "The magnetic order is undecided, since the lowest states are too close to rank with confidence.", "The electrons with a U may settle in several states, and this is the lowest that a search found in this cell.", "The crystal comes out as a metal with its U, which suits insulators: a U favours moments, and an order of charges or orbitals that would open a gap can be missed."]}, "run_times": {"this_property": ["Our DFT code, r²SCAN+U single point with density of states (12 atoms, 294 k-points, 1,960-point k-mesh for the density of states, spin-polarised): 50 s on 16 vCPUs (AMD EPYC)."]}}